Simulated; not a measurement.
{"material": "amorphous As₂₅Se₆₅.₂Te₉.₈", "family": "chalcogenide glasses", "design": {"Ge": 0, "As": 25, "Sb": 0, "Si": 0, "Ga": 0, "chalcogens": {"Se": 87, "Te": 13}}, "nominal_atomic_percent": {"As": 25, "Se": 65.25, "Te": 9.75}, "method": "A learned potential (a NEP fitted to r²SCAN-D3) cooled 16 melts of about 400 atoms from 1400 K at 0.5 K/ps in LAMMPS. The melts were cooled under 0.1 GPa, which was then released. The densities and neighbours are the potential's, at 300 K, over the 16 that stayed amorphous. The mean coordination counts an atom's neighbours, which lie within 1.18 times the sum of the covalent radii. The neighbours are counted in the same way. The rest are means over small cells, which the potential quenched faster. r²SCAN-D3 in the DFT code relaxed the atoms without spin, in a cell whose volume the potential had set, and HSE06 was run on the result. A gap lies between a cell's highest filled and lowest empty levels at Γ. The gap without tail states leaves about four orbitals per hundred atoms out of each band. The formation energy is from the elements' crystals, with no correction. The quench is many orders of magnitude faster than any real melt's, and the glass has no hydrogen or pores, so a deposited film may be denser or lighter. This composition may crystallise or unmix when it is really melted. In tests r²SCAN-D3 lowered the potential's resting cells by 20 to 75 meV/atom, so the potential's structures are approximate.", "check_against_measurements": {"summary": "This method's density was compared with 44 bulk chalcogenide glasses. It was 5% low on average and 12% low at worst, and a change between any two was off by 4.4% (root mean square). Between like glasses of one series it did no better than keeping the volume of an atom constant. The error follows the composition, for a reason that is unchecked. Ge–As–Se glasses with at most 25% Ge and at least 60% Se were 6 to 10% too light and GeS₂ 12%, while selenides with 33 to 40% Ge were within 2%, glasses with Ga within about 3%, and tellurides 0 to 5% too light. The number density is the same quantity over the known mean mass, so it has the same errors. No deposited film was compared, and nor was any gap, formation energy or coordination number.", "properties": {"density": {"bar": "met", "least_change_taken_as_resolved": "13%"}, "number density": {"bar": "met", "least_change_taken_as_resolved": "13%"}}}, "density_g_per_cm3": {"mean": 4.414, "standard_error": 0.006}, "atoms_per_nm3": {"mean": 32.146, "standard_error": 0.041}, "mean_coordination": {"mean": 2.264, "standard_error": 0.002}, "formation_energy_ev_per_atom": {"mean": 0.023, "standard_error": 0.002}, "r2scan_gap_ev": {"mean": 0.748, "standard_error": 0.146}, "r2scan_gap_without_tail_states_ev": {"mean": 1.456, "standard_error": 0.026}, "hse06_gap_ev": {"mean": 1.076, "standard_error": 0.2}, "hse06_gap_without_tail_states_ev": {"mean": 1.951, "standard_error": 0.034}, "each_glass_density_g_per_cm3": [4.385, 4.441, 4.386, 4.424, 4.422, 4.41, 4.388, 4.458, 4.406, 4.427, 4.418, 4.427, 4.411, 4.375, 4.427, 4.427], "neighbours": {"As": {"As": {"number": 0.011, "distance_angstrom": 2.528}, "Se": {"number": 2.967, "distance_angstrom": 2.439}, "Te": {"number": 0.038, "distance_angstrom": 2.703}}, "Se": {"As": {"number": 1.137, "distance_angstrom": 2.439}, "Se": {"number": 0.588, "distance_angstrom": 2.362}, "Te": {"number": 0.272, "distance_angstrom": 2.589}}, "Te": {"As": {"number": 0.098, "distance_angstrom": 2.703}, "Se": {"number": 1.822, "distance_angstrom": 2.589}, "Te": {"number": 0.199, "distance_angstrom": 2.838}}}, "small_cells": {"asked": 6, "relaxed": 6, "with_hse06": 6, "whose_relaxation_ended_early": 0, "with_crystalline_order": 0}, "run_times": ["a learned potential's quench at 0.5 K/ps in LAMMPS, 4 melts to a run, 4 runs (400 atoms): 4,493 to 4,528 s each on 4 vCPUs (AMD EPYC).", "a learned potential's quench of 6 small cells in LAMMPS (80 atoms): 227 s on 4 vCPUs (AMD EPYC).", "r²SCAN-D3 relaxation, 6 runs (78 to 81 atoms): 218 to 901 s each on 16 vCPUs (AMD EPYC, Intel Xeon).", "r²SCAN-D3 single point, 6 runs (78 to 81 atoms): 10 to 23 s each on 16 vCPUs (AMD EPYC, Intel Xeon).", "HSE06 single point, 6 runs (78 to 81 atoms): 30 to 57 s each on 16 vCPUs (AMD EPYC, Intel Xeon)."]}